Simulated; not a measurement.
{"formula": "La8Sn2Si", "space_group": "C2/m", "property": "Mössbauer parameters", "of": {"nucleus": "119Sn"}, "method": {"name": "r²SCAN", "program": "dft", "known_error": "In our tests its isomer shifts missed 27 measured ones by 0.12 mm/s on average, and its splittings were typically a quarter off, and too large for tin(II)."}, "notes": ["The parameters are for atoms at rest. Velocities are for the γ ray of 23.87 keV. The splitting has the sign of eQVzz, for the excited level's tabulated quadrupole moment Q of −132 mb (Stone, IAEA, INDC(NDS)-0833, 2021).", "The hyperfine field rests on the calculated magnetic order, leaves out its orbital and dipolar parts, and isn't given as a value. At Sb in Pd₂MnSb it was 15% too large (Phys. Rev. C 13, OSTI 7362589).", "The isomer shift is against CaSnO₃ or SnO₂, from the density at the nucleus by a straight line that is fitted to the measured shifts of 27 sites. How well it ranks similar crystals hasn't been tested.", "Spin–orbit coupling is left out, which can move the gradients at and beside Sn. In our tests it moved some heavy elements' by next to nothing, and Bi's in Bi₂Se₃ by over half.", "The gradients are those of the magnetic state, whose order, uneven filling of the orbitals or slight distortion can give a site a gradient or an asymmetry that the structure's symmetry forbids."], "caution": "The crystal's structure or ground state is in some doubt; see the notes after the results.", "values": {"sites": {"Sn": {"isomer_shift_mm_per_s": 1.83, "quadrupole_splitting_mm_per_s": 0.52, "Vzz_1e21_V_per_m2": -5.79, "asymmetry": 0.71, "Vzz_axis": "along b", "contact_hyperfine_field_T": null}}}, "structure": {"cell": {"a": 19.74, "b": 5.37, "c": 7.028, "beta": 108.18}, "sites": [["La", "4i", 0.0846, 0, 0.4586], ["La", "4i", 0.1523, 0, 0.9946], ["La", "4i", 0.2789, 0, 0.6957], ["La", "4i", 0.4999, 0, 0.2289], ["Sn", "4i", 0.3313, 0, 0.2727], ["Si", "2a", 0, 0, 0]], "relaxed_in": "r²SCAN", "starting_structure": "a calculated one from the Alexandria database"}, "ground_state": {"method": "r²SCAN", "program": "dft", "energy_above_hull_meV_per_atom": 76, "magnetic_order": "ferromagnetic", "kind_of_order_is_decided_in_this_method": false}, "notes_on_the_results": {"notes": ["At Sn the calculation gives a contact hyperfine field of −3.0 T, counted as positive along the crystal's net spin moment.", "By Löwdin's projections, Sn's valence shell holds 1.35 s and 3.02 p electrons, of which the p orbital along the axis of Vzz holds 1.01 electrons, and the two across it 1.00 each on average. These counts move charge from anions to cations, so they compare only between sites with like neighbours, and to about 0.03 electron. In our tests an imbalance of under 0.2 electron followed the gradient poorly. In a few test crystals an s electron was worth about +3.6 mm/s of shift, and a p electron −0.4.", "The remaining notes are on the crystal's structure and ground state.", "The magnetic order is undecided, since the lowest states are too close to rank with confidence. DFT often gives a metal weak moments that the real one lacks, so this one's may not be real."]}, "run_times": {"this_property": ["r²SCAN single point with electric field gradients, 2 runs (11 atoms, spin-polarised): 77 s (280 k-points) and 3.1 min (576 k-points) on 16 vCPUs (Intel Xeon).", "r²SCAN single point (11 atoms, 280 k-points, spin-polarised): 2.3 min on 16 vCPUs (Intel Xeon).", "Together these used 1.8 vCPU-hours."]}}